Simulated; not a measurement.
{"material": "amorphous La₀.₇Si₀.₃O₁.₆₅ on monolayer MoSe₂", "family": "amorphous insulators on monolayer channels", "design": {"channel": "MoSe2", "host": "La", "guest": "Si", "share": 0.3, "nitrogen": 0}, "what": "one periodic stack of amorphous La₀.₇Si₀.₃O₁.₆₅ and monolayer MoSe₂, with two interfaces", "formula": "La30Mo12H8O75Se24Si13", "method": "A stack is periodic, with one perfect trigonal prismatic sheet of 12 formula units between the two faces of a film of the insulator. The film was melted and quenched alone by the learned potential PET-MAD, with every mass set to 25 u, and four hydrogens on each face, which extra anions balance (two H₂O in an oxide). Restraints kept it within 21 Å, the anions apart, and each hydrogen on an anion near its face. That potential, with D3's dispersion, laid the sheet on the film and set the stack's height. Then r²SCAN+rVV10 relaxed its atoms for up to about eight steps at Γ, and r²SCAN at one other k-point lined up the sheet and the film's middle by the potentials at their atoms. The insulator's edges are medians over 6 cells of the glass alone, which PET-MAD quenched and r²SCAN relaxed. They are from PBE0 with 1/ε∞ of exact exchange, in one snapshot of PET-MAD's zero-point and 300 K vibrations. The sheet is cut from the 2H crystal, as r²SCAN+rVV10 relaxes that. Its edges are the free sheet's in HSE06, each moved as spin–orbit coupling moves r²SCAN's. The code is our DFT code, but for the crystal, the spin–orbit shifts and the glass's ε∞, which are VASP's.", "check_against_measurements": {"summary": "This method failed its check, against 20 barriers for holes by photoemission on MoS₂ and WS₂ of one or more layers. A change of insulator was 1.31 eV off (root mean square), where 0.5 was allowed and predicting no change gives 1.28. The values were 1.0 eV off, and the worst, one each of TiO₂ and ZnO, 2.5 eV. Three changes of channel on silica were 0.95 eV off, against 0.57. Six conduction edges by internal photoemission were from 0.4 eV too low to 1.4 eV too high. These figures are from before hydrogen was tethered to the anions in the melt. The channel's gap, which the barrier for electrons subtracts, is unchecked, as are the density, the permittivity and the bonds.", "properties": {}}, "caveats": ["The barriers rest on the dipoles of the film's faces, which the potential and the assumed amount of hydrogen set, and the standard errors leave that out. The potential feels no long-range field, and nothing keeps a film unpolarised. So a stack's barriers are for the film's middle, between faces whose own can differ by 2 eV. An insulator that is grown on a sheet may meet it quite differently, and its screening of the sheet's gap isn't included.", "A stack has a gap if r²SCAN gives it over 0.3 eV at its one k-point. The others are averaged in, and the mean is unsound if they are the majority.", "By our own rule, a cell is partly crystallised if its cations' strongest Bragg peak is over half a perfect crystal's. Glassy ones have 0.15 to 0.4 of it, and some lie between.", "The hybrid's gaps of these glasses can miss those of real films by about 2 eV either way. Silica's is 9.9 eV against a measured 8.9 (Afanas'ev and Stesmans, 2000).", "The quick quench leaves defects in some films, such as molecules of water, or silicon with under four anions."], "this_stack": {"electron_barrier_ev": 3.316, "hole_barrier_ev": 0.92, "r2scan_gap_at_one_k_point_ev": 1.62}, "mean_of_all_stacks": {"electron_barrier_ev": 3.182, "hole_barrier_ev": 1.05, "percent_with_a_gap": 100.0}, "partly_crystallised": false, "strongest_bragg_peak_of_the_cations": 0.283, "closest_pair_across_without_hydrogen": {"atoms": "Se–O", "angstrom": 3.03}, "hydrogens_on_no_anion": 0, "oxygens_with_two_or_more_hydrogens": 0, "silicons_with_under_four_anions": 0, "quench_ps": 14.1, "structure_from_learned_potential": {"lattice_angstrom": [[11.46, 0.0, 0.0], [-5.73, 9.924, 0.0], [0.0, 0.0, 25.093]], "sites_fractional": [["Mo", 0.1674, 0.6728, 0.076], ["Se", 0.8321, 0.3401, 0.0098], ["Se", 0.8366, 0.3403, 0.1392], ["Mo", 0.333, 0.0049, 0.0764], ["Se", 0.0014, 0.6736, 0.01], ["Se", 0.0012, 0.6741, 0.1419], ["Mo", 0.1691, 0.1736, 0.0753], ["Se", 0.8331, 0.8381, 0.0101], ["Se", 0.8335, 0.8404, 0.1418], ["Mo", 0.334, 0.506, 0.0755], ["Se", 0.0022, 0.1733, 0.0089], ["Se", 0.0008, 0.1732, 0.1399], ["Mo", 0.5, 0.8388, 0.0754], ["Se", 0.1689, 0.5082, 0.0091], ["Se", 0.1667, 0.5053, 0.1412], ["Mo", 0.5017, 0.3409, 0.0767], ["Se", 0.1671, 0.0056, 0.0099], ["Se", 0.1667, 0.0067, 0.1419], ["Mo", 0.6671, 0.672, 0.0761], ["Se", 0.336, 0.34, 0.0095], ["Se", 0.3337, 0.3399, 0.1423], ["Mo", 0.8342, 0.0058, 0.0748], ["Se", 0.501, 0.6726, 0.0096], ["Se", 0.4994, 0.6719, 0.1409], ["Mo", 0.6663, 0.1721, 0.0755], ["Se", 0.3336, 0.8397, 0.0098], ["Se", 0.3344, 0.8389, 0.142], ["Mo", 0.8342, 0.5085, 0.0757], ["Se", 0.4989, 0.1724, 0.0116], ["Se", 0.5004, 0.1719, 0.1419], ["Mo", 0.0002, 0.8395, 0.076], ["Se", 0.6669, 0.5062, 0.01], ["Se", 0.6686, 0.5069, 0.1425], ["Mo", 0.0027, 0.3411, 0.0742], ["Se", 0.6668, 0.0059, 0.0089], ["Se", 0.6683, 0.0061, 0.1405], ["La", 0.0287, 0.5909, 0.7643], ["La", 0.908, 0.9992, 0.57], ["Si", 0.8239, 0.473, 0.638], ["O", 0.1428, 0.1531, 0.5392], ["La", 0.3073, 0.0489, 0.5347], ["O", 0.7045, 0.732, 0.4042], ["O", 0.6387, 0.671, 0.5025], ["Si", 0.328, 0.8166, 0.3514], ["La", 0.2831, 0.8511, 0.6422], ["O", 0.835, 0.0899, 0.7502], ["O", 0.0155, 0.3125, 0.7043], ["O", 0.5019, 0.5352, 0.3321], ["O", 0.4645, 0.5358, 0.8368], ["O", 0.5872, 0.1585, 0.3436], ["O", 0.9653, 0.5042, 0.2659], ["O", 0.4261, 0.3988, 0.6901], ["O", 0.2101, 0.0435, 0.4522], ["La", 0.3101, 0.3534, 0.3055], ["La", 0.0613, 0.7926, 0.4526], ["O", 0.0882, 0.8435, 0.5698], ["Si", 0.5989, 0.2833, 0.4591], ["O", 0.8231, 0.1416, 0.5527], ["O", 0.3444, 0.4033, 0.5151], ["O", 0.2401, 0.3639, 0.7913], ["O", 0.4613, 0.8921, 0.3889], ["La", 0.4089, 0.2973, 0.8477], ["O", 0.8854, 0.3362, 0.7854], ["O", 0.9638, 0.0798, 0.3777], ["O", 0.7344, 0.2207, 0.702], ["O", 0.2548, 0.3781, 0.3905], ["Si", 0.3422, 0.5255, 0.799], ["Si", 0.2647, 0.2931, 0.5636], ["O", 0.9713, 0.5936, 0.3821], ["La", 0.5775, 0.4867, 0.5696], ["La", 0.7556, 0.4052, 0.3423], ["O", 0.7127, 0.2701, 0.2532], ["La", 0.0317, 0.7239, 0.3053], ["O", 0.4157, 0.0229, 0.7101], ["O", 0.8818, 0.7031, 0.8888], ["O", 0.3713, 0.1927, 0.7638], ["O", 0.169, 0.4355, 0.2877], ["La", 0.8684, 0.3482, 0.5167], ["O", 0.2612, 0.6608, 0.3375], ["O", 0.682, 0.8899, 0.6065], ["La", 0.7062, 0.7403, 0.3117], ["O", 0.5347, 0.3411, 0.4154], ["O", 0.7565, 0.0551, 0.3012], ["O", 0.9882, 0.0537, 0.6532], ["O", 0.421, 0.5999, 0.741], ["O", 0.6026, 0.0115, 0.8013], ["La", 0.5643, 0.0235, 0.2642], ["O", 0.9661, 0.3598, 0.8921], ["La", 0.4089, 0.8286, 0.7656], ["O", 0.8699, 0.5082, 0.699], ["La", 0.9301, 0.9061, 0.7253], ["La", 0.7404, 0.2559, 0.8583], ["Si", 0.0442, 0.0588, 0.3272], ["Si", 0.739, 0.0019, 0.8017], ["O", 0.9591, 0.999, 0.9045], ["O", 0.2054, 0.126, 0.3467], ["La", 0.3755, 0.0815, 0.3825], ["O", 0.0638, 0.3727, 0.4768], ["O", 0.0636, 0.16, 0.2783], ["O", 0.5411, 0.6409, 0.6456], ["Si", 0.871, 0.2462, 0.7326], ["O", 0.3491, 0.9085, 0.2981], ["Si", 0.7396, 0.8011, 0.4638], ["O", 0.6507, 0.5885, 0.7297], ["O", 0.9728, 0.8986, 0.3139], ["La", 0.5973, 0.3305, 0.7248], ["O", 0.8131, 0.0904, 0.8547], ["O", 0.4653, 0.0067, 0.5805], ["O", 0.7998, 0.6101, 0.2994], ["La", 0.126, 0.1885, 0.4436], ["La", 0.715, 0.6402, 0.8205], ["O", 0.2713, 0.613, 0.8127], ["La", 0.9377, 0.2679, 0.2659], ["O", 0.0432, 0.0459, 0.7906], ["O", 0.3789, 0.2622, 0.5861], ["La", 0.6716, 0.1018, 0.6217], ["O", 0.5658, 0.8082, 0.2594], ["Si", 0.3002, 0.0344, 0.7447], ["O", 0.7387, 0.2957, 0.4358], ["O", 0.8774, 0.6133, 0.6023], ["O", 0.7277, 0.8559, 0.7954], ["La", 0.0512, 0.2094, 0.8543], ["O", 0.2113, 0.3634, 0.6049], ["O", 0.1765, 0.9984, 0.7034], ["La", 0.467, 0.8624, 0.4905], ["La", 0.1089, 0.485, 0.392], ["O", 0.9916, 0.6052, 0.5123], ["O", 0.9061, 0.3129, 0.3524], ["La", 0.225, 0.539, 0.5411], ["O", 0.8527, 0.3678, 0.6066], ["O", 0.6973, 0.9186, 0.463], ["O", 0.2149, 0.1551, 0.8811], ["O", 0.6551, 0.3997, 0.8138], ["O", 0.6596, 0.4077, 0.6363], ["O", 0.4228, 0.7257, 0.5774], ["O", 0.4876, 0.8411, 0.6722], ["O", 0.2641, 0.935, 0.7967], ["O", 0.2067, 0.7251, 0.7163], ["O", 0.6416, 0.3647, 0.5152], ["O", 0.9422, 0.7428, 0.7839], ["La", 0.0817, 0.9201, 0.8551], ["O", 0.2087, 0.8401, 0.3794], ["La", 0.4718, 0.5369, 0.4272], ["O", 0.5194, 0.1879, 0.889], ["Si", 0.0237, 0.6805, 0.5704], ["O", 0.343, 0.6324, 0.4626], ["La", 0.742, 0.0929, 0.3877], ["La", 0.1764, 0.2488, 0.696], ["O", 0.1272, 0.6431, 0.5995], ["O", 0.2644, 0.8436, 0.4939], ["O", 0.4942, 0.1221, 0.4681], ["O", 0.8961, 0.8672, 0.483], ["Si", 0.5333, 0.7752, 0.6254], ["Si", 0.5101, 0.5569, 0.7028], ["H", 0.7132, 0.3154, 0.2209], ["H", 0.9128, 0.5048, 0.236], ["H", 0.4889, 0.7353, 0.2421], ["H", 0.2078, 0.5333, 0.2897], ["H", 0.8633, 0.962, 0.9024], ["H", 0.8628, 0.6969, 0.9264], ["H", 0.0112, 0.4241, 0.9202], ["H", 0.4649, 0.1113, 0.9112]]}, "structure_after_r2scan": {"lattice_angstrom": [[11.46, 0.0, 0.0], [-5.73, 9.924, 0.0], [0.0, 0.0, 25.093]], "sites_fractional": [["Mo", 0.1544, 0.6729, 0.0768], ["Se", 0.8192, 0.3402, 0.0095], ["Se", 0.8241, 0.34, 0.1403], ["Mo", 0.3193, 0.0053, 0.0777], ["Se", 0.9886, 0.6734, 0.0105], ["Se", 0.988, 0.6748, 0.1426], ["Mo", 0.1543, 0.1722, 0.0759], ["Se", 0.8189, 0.8379, 0.0104], ["Se", 0.8209, 0.8411, 0.1429], ["Mo", 0.3207, 0.5064, 0.0763], ["Se", 0.989, 0.1729, 0.0087], ["Se", 0.9878, 0.1734, 0.1412], ["Mo", 0.4874, 0.8391, 0.0766], ["Se", 0.156, 0.5084, 0.0094], ["Se", 0.1533, 0.5053, 0.1424], ["Mo", 0.4875, 0.3399, 0.0777], ["Se", 0.1545, 0.0054, 0.0097], ["Se", 0.1526, 0.0063, 0.1433], ["Mo", 0.6531, 0.6726, 0.0774], ["Se", 0.3222, 0.3398, 0.0102], ["Se", 0.3193, 0.3393, 0.1431], ["Mo", 0.8217, 0.0068, 0.0753], ["Se", 0.4879, 0.6731, 0.0103], ["Se", 0.4857, 0.6721, 0.1432], ["Mo", 0.6536, 0.1729, 0.0761], ["Se", 0.3208, 0.8403, 0.0107], ["Se", 0.3209, 0.8385, 0.1436], ["Mo", 0.8209, 0.5075, 0.0764], ["Se", 0.4848, 0.1725, 0.0119], ["Se", 0.4875, 0.172, 0.1437], ["Mo", 0.9873, 0.8405, 0.0763], ["Se", 0.6529, 0.5061, 0.0107], ["Se", 0.6549, 0.5068, 0.1438], ["Mo", 0.9891, 0.3402, 0.0745], ["Se", 0.6533, 0.0063, 0.0095], ["Se", 0.6562, 0.0068, 0.1416], ["La", 0.0359, 0.5818, 0.7611], ["La", 0.9145, 0.9952, 0.5701], ["Si", 0.8255, 0.4703, 0.6367], ["O", 0.1423, 0.1573, 0.5372], ["La", 0.3064, 0.0485, 0.5342], ["O", 0.7096, 0.7307, 0.4017], ["O", 0.6411, 0.6728, 0.5], ["Si", 0.3327, 0.824, 0.3491], ["La", 0.2879, 0.8551, 0.6447], ["O", 0.8515, 0.0911, 0.7518], ["O", 0.0233, 0.3197, 0.7051], ["O", 0.5076, 0.531, 0.3305], ["O", 0.4745, 0.5276, 0.839], ["O", 0.5886, 0.1645, 0.3426], ["O", 0.9898, 0.5294, 0.2546], ["O", 0.429, 0.3939, 0.6897], ["O", 0.2097, 0.0453, 0.4509], ["La", 0.3059, 0.355, 0.3036], ["La", 0.0599, 0.7923, 0.4523], ["O", 0.0828, 0.8424, 0.5655], ["Si", 0.6016, 0.2831, 0.4604], ["O", 0.8227, 0.1331, 0.5528], ["O", 0.3485, 0.4057, 0.5127], ["O", 0.2459, 0.3607, 0.7943], ["O", 0.4666, 0.9015, 0.3862], ["La", 0.4155, 0.2875, 0.8471], ["O", 0.8907, 0.3315, 0.7871], ["O", 0.9601, 0.0821, 0.3739], ["O", 0.7412, 0.2144, 0.7026], ["O", 0.2533, 0.3818, 0.3887], ["Si", 0.3529, 0.5216, 0.8019], ["Si", 0.2672, 0.2964, 0.5611], ["O", 0.9707, 0.6022, 0.3817], ["La", 0.579, 0.487, 0.5689], ["La", 0.7525, 0.4145, 0.3476], ["O", 0.7186, 0.2966, 0.2545], ["La", 0.0366, 0.7314, 0.3041], ["O", 0.4306, 0.0226, 0.7135], ["O", 0.8807, 0.7076, 0.8927], ["O", 0.3714, 0.1866, 0.7629], ["O", 0.1773, 0.4474, 0.28], ["La", 0.8709, 0.3405, 0.5172], ["O", 0.2691, 0.6682, 0.3346], ["O", 0.6915, 0.8853, 0.6086], ["La", 0.7038, 0.7371, 0.3094], ["O", 0.5432, 0.3458, 0.4159], ["O", 0.7603, 0.0723, 0.297], ["O", 0.0059, 0.0531, 0.654], ["O", 0.4293, 0.5945, 0.7431], ["O", 0.6173, 0.011, 0.8021], ["La", 0.567, 0.0412, 0.2647], ["O", 0.9573, 0.3305, 0.9007], ["La", 0.4219, 0.823, 0.7657], ["O", 0.8714, 0.5035, 0.698], ["La", 0.9426, 0.9004, 0.7249], ["La", 0.7376, 0.2355, 0.857], ["Si", 0.0412, 0.0627, 0.3231], ["Si", 0.7509, 0.9953, 0.8013], ["O", 0.9696, 0.9929, 0.9118], ["O", 0.2013, 0.1261, 0.3436], ["La", 0.3735, 0.0849, 0.3829], ["O", 0.0663, 0.3717, 0.4754], ["O", 0.0629, 0.1678, 0.275], ["O", 0.5463, 0.6371, 0.6467], ["Si", 0.8784, 0.2439, 0.7336], ["O", 0.3494, 0.9159, 0.296], ["Si", 0.741, 0.8025, 0.461], ["O", 0.6558, 0.5791, 0.7298], ["O", 0.9698, 0.9034, 0.3076], ["La", 0.601, 0.323, 0.7237], ["O", 0.8215, 0.0737, 0.8564], ["O", 0.4646, 0.0029, 0.5801], ["O", 0.8037, 0.6101, 0.2954], ["La", 0.122, 0.188, 0.4413], ["La", 0.7222, 0.6309, 0.8197], ["O", 0.2881, 0.6138, 0.8172], ["La", 0.9425, 0.2874, 0.2661], ["O", 0.0485, 0.034, 0.7937], ["O", 0.3784, 0.2623, 0.5846], ["La", 0.671, 0.0932, 0.6221], ["O", 0.5579, 0.8142, 0.2627], ["Si", 0.3096, 0.0274, 0.747], ["O", 0.7393, 0.2902, 0.4369], ["O", 0.8806, 0.6114, 0.6015], ["O", 0.7321, 0.8473, 0.7916], ["La", 0.0584, 0.1999, 0.856], ["O", 0.2166, 0.3688, 0.603], ["O", 0.184, 0.9742, 0.7049], ["La", 0.4689, 0.864, 0.4888], ["La", 0.1181, 0.4985, 0.394], ["O", 0.9992, 0.6019, 0.5119], ["O", 0.9118, 0.3271, 0.3518], ["La", 0.2277, 0.5437, 0.5406], ["O", 0.8562, 0.3653, 0.6063], ["O", 0.6954, 0.9175, 0.4578], ["O", 0.2226, 0.1484, 0.8842], ["O", 0.6568, 0.3883, 0.8147], ["O", 0.6613, 0.405, 0.6355], ["O", 0.4347, 0.7215, 0.5749], ["O", 0.4926, 0.8386, 0.6707], ["O", 0.2786, 0.9346, 0.8007], ["O", 0.2206, 0.7214, 0.7179], ["O", 0.6458, 0.3654, 0.5159], ["O", 0.9528, 0.7346, 0.7856], ["La", 0.0888, 0.9107, 0.8557], ["O", 0.2114, 0.8419, 0.3784], ["La", 0.4727, 0.5358, 0.4267], ["O", 0.5215, 0.1724, 0.8923], ["Si", 0.0271, 0.6807, 0.5692], ["O", 0.3404, 0.6324, 0.4598], ["La", 0.7434, 0.0973, 0.3853], ["La", 0.1828, 0.2557, 0.6937], ["O", 0.1344, 0.6513, 0.5999], ["O", 0.2654, 0.8442, 0.4924], ["O", 0.4922, 0.123, 0.4683], ["O", 0.8979, 0.873, 0.4808], ["Si", 0.5396, 0.771, 0.6248], ["Si", 0.5159, 0.5512, 0.7033], ["H", 0.7157, 0.3551, 0.2277], ["H", 0.9056, 0.5152, 0.2401], ["H", 0.4656, 0.7411, 0.2619], ["H", 0.2141, 0.5438, 0.2861], ["H", 0.8747, 0.9592, 0.9062], ["H", 0.8598, 0.7342, 0.9262], ["H", 0.014, 0.4219, 0.9127], ["H", 0.4559, 0.0834, 0.9042]]}, "definitions": "The barrier for holes is the channel's valence edge less the insulator's, and that for electrons is the insulator's conduction edge less the channel's. By our own rule, the glass's valence edge passes over one filled level for every 20 anions, which in oxides usually puts it 0.2 to 0.7 eV under the highest, and with nitrogen can put it further. Its conduction edge passes over up to as many empty levels that are spread over fewer than ten atoms.", "run_times": ["r²SCAN and HSE06 on the channel in our DFT code, 2 runs (3 to 12 atoms): 10 to 58 s each on 16 vCPUs (AMD EPYC).", "melt, quench and vibrations of the glass with PET-MAD, 6 runs (98 atoms): 1,743 to 2,119 s each on 4 vCPUs (AMD EPYC).", "r²SCAN relaxation of the glass in our DFT code, 6 runs (98 atoms): 202 to 848 s each on 16 vCPUs (AMD EPYC, Intel Xeon).", "levels of the glass in our DFT code, once with HSE06 and twice with dielectric-dependent PBE0, 6 runs (98 atoms): 207 to 514 s each on 16 vCPUs (AMD EPYC).", "melt and quench of the film with PET-MAD, 16 runs (126 atoms): 1,905 to 2,427 s each on 4 vCPUs (AMD EPYC).", "relaxation of the sheet on the film with PET-MAD and D3, 16 runs (162 atoms): 372 to 684 s each on 4 vCPUs (AMD EPYC).", "r²SCAN+rVV10 relaxation of the stack in our DFT code, 15 runs (162 atoms): 91 to 214 s each on 16 vCPUs (AMD EPYC, Intel Xeon).", "r²SCAN+rVV10 relaxation of the stack in our DFT code, with no result as it stopped with an error, 2 runs: 268 to 333 s each on 16 vCPUs (AMD EPYC)."]}